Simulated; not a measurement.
{"formula": "Li3ClF2", "space_group": "Immm", "property": "relaxed structure and formation energy", "method": {"name": "r²SCAN", "program": "dft", "known_error": "On oxides and halides in our tests, it missed measured formation enthalpies by 0.07 eV per atom and volumes by 1% on average. Its competing phases and elements may have used any of our builds. Put on one zero, their energies agreed within 0.13 meV per atom in nine of ten, but about one magnetic run in fifty ended in another state."}, "notes": ["A learned potential took the relaxation's first steps, and DFT finished it. No distortion of lower symmetry was looked for, except any that an order of spins or orbitals brings, so the crystal may be unstable against one.", "The hull is built from a list of measured and predicted phases of these elements, in the same method. Most of those were relaxed by a learned potential and then loosely by DFT, which in a few left the potential's cell as it was.", "A label such as Li1 counts that element's sites, in the structure's order.", "The formation energy is relative to bcc Li, Cl₂ molecules and F₂ molecules.", "Our list of phases has no other structure of this formula, so none was compared.", "The gap of a halide in r²SCAN is typically 25 to 35% too narrow, by our tests."], "structure": {"cell": {"a": 3.374, "b": 3.843, "c": 10.316}, "sites": [["Li", "2a", 0, 0, 0], ["Li", "4j", 0.5, 0, 0.2868], ["Cl", "2c", 0.5, 0.5, 0], ["F", "4i", 0, 0, 0.1901]], "relaxed_in": "r²SCAN", "before_relaxation": {"source": "a calculated one from the Alexandria database", "space_group": "Immm", "cell": {"a": 3.414, "b": 3.921, "c": 10.498}, "sites": [["Li", "2a", 0, 0, 0], ["Li", "4j", 0.5, 0, 0.2886], ["Cl", "2c", 0.5, 0.5, 0], ["F", "4i", 0, 0, 0.1895]]}}, "values": {"formation_energy_eV_per_atom": -2.776, "energy_above_hull_meV_per_atom": 29, "cohesive_energy_eV_per_atom": 4.07, "band_gap_eV": 7.49, "gap_is_direct": false, "least_direct_gap_eV": 7.61, "density_g_per_cm3": 2.34, "volume_Å3_per_atom": 11.15, "magnetic_order": "none", "dimensions_of_bonding": 3, "is_polar": false, "nearest_neighbours_Å": {"Li–F": 1.94, "Li–Cl": 2.56}, "neighbours": {"Li1": "2 F at 1.96 Å (180° apart) and 4 Cl at 2.56 Å [LiF₂Cl₄ octahedron, angles 83 to 97°]", "Li2": "4 F (2 at 1.94 and 2 at 1.96 Å), 4 Li at 2.67 Å and 2 Cl at 2.77 Å [LiF₄Cl₂ octahedron, angles 75 to 119°]", "Cl": "8 Li (4 at 2.56 and 4 at 2.77 Å)", "F": "5 Li (2 at 1.94 and 3 at 1.96 Å)"}, "lowest_mixture_of_other_formulas": [{"formula": "LiF", "space_group": "Fm-3m", "share_of_atoms": 0.667, "formation_energy_eV_per_atom": -3.171, "structure_is_from": "the Materials Project"}, {"formula": "LiCl", "space_group": "Fm-3m", "share_of_atoms": 0.333, "formation_energy_eV_per_atom": -2.071, "structure_is_from": "the Materials Project"}], "energy_above_that_mixture_meV_per_atom": 29}, "notes_on_the_results": {"notes": ["Through its 4 Cl and 2 F, Li1 shares faces with 4 Li, edges with 4 Li, and corners with 16 Li (Li–F/Cl–Li 114 to 180°). Through its 2 Cl and 4 F, Li2 shares faces with 2 Li, edges with 7 Li, and corners with 10 Li (Li–F/Cl–Li 114 to 180°).", "The relaxed crystal is itself among the listed phases, one from Alexandria.", "No moments survive from a start with parallel spins.", "The band gap is indirect, from a point near k = (0, 0.42, 0.98) to Γ. The least direct gap lies at Γ. Here k is in the reciprocal axes of the conventional cell."]}, "run_times": {"relaxation_and_ground_state": ["The learned potential PET-MAD, first guess at the structure, which DFT may not use (6 atoms): 11 s on 4 vCPUs (Intel Xeon).", "r²SCAN single point, 2 runs (6 atoms): 6 s (144 k-points, spin-polarised) and 7 s (576 k-points) on 4 vCPUs (Intel Xeon).", "r²SCAN relaxation (6 atoms, 144 k-points, 5 steps): 7 s on 4 vCPUs (Intel Xeon).", "r²SCAN single point with band energies, 2 runs (6 atoms, 144 k-points): 5 s (bands at 15 k-points) and 7 s (bands at 144 k-points) on 4 vCPUs (Intel Xeon).", "Together these used 2.9 vCPU-minutes."]}}